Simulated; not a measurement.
{"formula": "Sc2AgGa3", "space_group": "P3m1", "property": "optical response and colour of a metal", "method": {"name": "r²SCAN", "program": "dft", "known_error": "In our tests on 21 metals, its reflectance near 633 nm missed the measured one by 4 percentage points in the median, but by 19 to 28 in copper, TiN and AuAl₂, and in an earlier test by 38 in VN."}, "notes": ["The spectrum is that of independent particles, without local fields or spin–orbit coupling. The free electrons' damping isn't calculated, but taken as 0.1 eV. The transitions between bands are smeared by 0.1 eV, and their lifetimes, which would smooth peaks and dips, are left out.", "A reflectance is a flat surface's at normal incidence, and the colour is that of its mirror reflection in daylight. They and ε are means over polarisations. The film is free-standing and has that mean ε, and the sunlight is AM1.5G. The sphere is far smaller than the wavelength, and a value for a range is a mean over photon energy.", "The lowest plasmon is taken as the first energy at which ε₁ rises through zero with an ε₂ under 2, or under 5 if that zero is sharp. The strongest peak of energy loss can lie far higher. Over 8 eV ε₁ often grazes zero, so the plasmon can be many eV wide, and another zero could have counted. Its energy hasn't been tested against measurement."], "structure": {"cell": {"a": 4.338, "c": 6.763}, "sites": [["Sc", "1a", 0, 0, 0], ["Sc", "1a", 0, 0, 0.4822], ["Ag", "1b", "1/3", "2/3", 0.198], ["Ga", "1b", "1/3", "2/3", 0.7891], ["Ga", "1c", "2/3", "1/3", 0.2783], ["Ga", "1c", "2/3", "1/3", 0.6868]], "relaxed_in": "r²SCAN", "starting_structure": "a guess, made by putting other elements into another crystal's structure, and relaxing or resizing it with learned potentials"}, "values": {"unscreened_plasma_energy_of_free_electrons_eV": 2.49, "least_unscreened_plasma_energy_over_polarisations_eV": 1.67, "polarisation_of_plasmon_and_onset": "across c", "lowest_plasmon_eV": 13.56, "interband_onset_eV": null, "reflectance_percent": {"450 nm": 51, "550 nm": 56, "633 nm": 55, "650 nm": 54}, "permittivity_at_633_nm": {"ε1": 6.8, "ε2": 25}, "interband_ε2": {"0.5 eV": 9.2, "0.75 eV": 20, "1 eV": 24, "1.25 eV": 32, "1.5 eV": 32, "2 eV": 25, "3 eV": 17, "5 eV": 9.5}, "colour_CIELAB": {"L*": 79, "a*": -2, "b*": 4, "C*": 5}, "sunlight_absorbed_by_an_opaque_piece_percent": 46, "daylight_through_a_10_nm_film_percent": 18, "width_of_hyperbolic_range_eV": 0.0, "absorption_of_a_small_sphere_in_water_um2_per_um3": {"400 to 700 nm": 12, "700 to 1350 nm": 3.4}, "mean_interband_ε2_from_800_to_2500_nm": 24}, "ground_state": {"method": "r²SCAN", "program": "dft", "energy_above_hull_meV_per_atom": 0, "magnetic_order": "none"}, "notes_on_the_results": {"notes": ["The free electrons' plasma energy is 2.49 eV (2.8 across c and 1.7 along c). The plasmon is given for light polarised across c, where the crystal conducts best. That polarisation's ε₁ first rises through zero at 0.47 eV, but with an ε₂ of 20 that is too damped to count as a plasmon. The lowest zero that is sharp, or has little loss, is the plasmon at 13.56 eV.", "Up to 8 eV, the mean ε₂ of the transitions between bands has a local peak of 33 at 1.4 eV. For light polarised across c, the ε₂ of the transitions between bands is already over 1 at 0.3 eV, the lowest energy that is looked at, so no onset is given. A clear window, in which it stays under 1 just above the plasmon, is looked for only where the plasmon lies under 5 eV.", "At 633 nm, by axis, ε is 12 + 23i across c and −3.0 + 28i along c. Depending on the polarisation, it reflects 51% across c and 61% along c, a contrast of 10 points.", "The absorption of a small sphere of it in water has no strong, clear peak between 0.5 and 5 eV, but rises to 55 μm² per μm³ by 5 eV. The sphere's plasmon needs ε₁ near −3.5 and a small ε₂.", "From 1.86 eV to 2.87 eV, ε₁ is negative for one polarisation and positive for another, and that is the widest of several such stretches. But to count as hyperbolic it has to be larger in size than ε₂ in both, and no such range is 0.05 eV wide. Within that stretch it comes nearest at 2.26 eV, where ε is 5.8 + 25i across c and −5.0 + 22i along c."]}, "run_times": {"this_property": ["r²SCAN single point with independent-particle optics (6 atoms, 700 k-points, 84 bands, k·p interpolation between the k-points): 55 s on 4 vCPUs (AMD EPYC)."]}}